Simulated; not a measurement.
{"formula": "C32H26Mn2N4O10", "space_group": "P-1", "property": "magnetic ground state among collinear orders", "method": {"name": "r²SCAN+rVV10", "program": "dft", "known_error": "On insulators without a U in our tests, it told rightly whether a magnet has a net moment or is an antiferromagnet in 124 of 135, missed measured ordered moments by 0.4 μB on average, and gave an order to 9 of 22 that really have none. Its competing phases and elements may have used one too. Put on one zero, their energies agreed within 0.13 meV per atom in nine of ten, but about one magnetic run in fifty ended in another state."}, "notes": ["The formula unit of a net moment is MnC₁₆O₅N₂H₁₃.", "The moments are spins alone, and a site's is that within a sphere whose radius is about 0.4 of its atom's shortest bond.", "Without a U, the gap in r²SCAN+rVV10 of a compound with moments on an open d shell can be several times too narrow."], "caution": "Some of these results are doubtful; see the notes after them.", "structure": {"cell": {"a": 7.488, "b": 9.703, "c": 10.762, "alpha": 84.64, "beta": 71.93, "gamma": 68.71}, "sites": [["N", "2i", 0.0009, 0.3173, 0.4101], ["N", "2i", 0.1868, 0.441, 0.7094], ["H", "2i", 0.0845, 0.8673, 0.079], ["H", "2i", 0.0972, 0.0699, 0.6439], ["H", "2i", 0.1929, 0.7286, 0.2158], ["H", "2i", 0.1489, 0.5824, 0.0273], ["H", "2i", 0.2154, 0.1124, 0.401], ["H", "2i", 0.2196, 0.3245, 0.8755], ["H", "2i", 0.299, 0.0288, 0.9901], ["H", "2i", 0.3022, 0.9923, 0.8323], ["H", "2i", 0.3416, 0.4348, 0.0326], ["H", "2i", 0.3446, 0.8761, 0.4865], ["H", "2i", 0.3721, 0.7412, 0.6906], ["H", "2i", 0.4566, 0.4812, 0.1994], ["H", "2i", 0.5241, 0.1165, 0.7578], ["Mn", "2i", 0.0728, 0.3519, 0.2001], ["C", "2i", 0.0251, 0.173, 0.6015], ["C", "2i", 0.0576, 0.8348, 0.8932], ["C", "2i", 0.0881, 0.9255, 0.9872], ["C", "2i", 0.0893, 0.1952, 0.4668], ["C", "2i", 0.1353, 0.7169, 0.3205], ["C", "2i", 0.1582, 0.5745, 0.5144], ["C", "2i", 0.2316, 0.586, 0.3777], ["C", "2i", 0.2573, 0.4461, 0.578], ["C", "2i", 0.2806, 0.3247, 0.7699], ["C", "2i", 0.2894, 0.9475, 0.9303], ["C", "2i", 0.4025, 0.4692, 0.3041], ["C", "2i", 0.4261, 0.3326, 0.5022], ["C", "2i", 0.4503, 0.2071, 0.7031], ["C", "2i", 0.4712, 0.8084, 0.925], ["C", "2i", 0.4957, 0.3468, 0.3642], ["C", "2i", 0.4778, 0.7891, 0.4309], ["O", "2i", 0.0328, 0.712, 0.9341], ["O", "2i", 0.0505, 0.881, 0.7827], ["O", "2i", 0.1995, 0.4955, 0.0782], ["O", "2i", 0.3627, 0.1907, 0.1545], ["O", "2i", 0.4479, 0.7049, 0.9994]], "relaxed_in": "r²SCAN+rVV10", "starting_structure": "a measured one from the Crystallography Open Database"}, "values": {"magnetic_order": "ferromagnetic", "kind_of_order_is_decided_in_this_method": false, "net_moment_μB_per_formula_unit": 5.0, "magnetisation_T": 0.17, "site_moments_μB": {"Mn": 4.08}, "list_of_orders": [{"order": "spins opposed in all of the Mn–Mn pairs at 5.13 Å, none at 7.49 Å and all at 7.92 Å", "energy_meV_per_magnetic_atom": -0.1}, {"order": "spins opposed in all of the Mn–Mn pairs at 5.13 Å, none at 7.49 Å and none at 7.92 Å", "energy_meV_per_magnetic_atom": -0.1}, {"order": "spins opposed in all of the Mn–Mn pairs at 5.13 Å, all at 7.49 Å and all at 7.92 Å", "energy_meV_per_magnetic_atom": -0.1}, {"order": "spins opposed in none of the Mn–Mn pairs at 5.13 Å, all at 7.49 Å and none at 7.92 Å", "energy_meV_per_magnetic_atom": -0.1}, {"order": "parallel spins", "energy_meV_per_magnetic_atom": 0}]}, "ground_state": {"method": "r²SCAN+rVV10", "program": "dft", "energy_above_hull_meV_per_atom": 163}, "notes_on_the_results": {"notes": ["By their coarse meshes of k-points, the list's energies can be several meV off.", "The lowest orders that were compared lie within 1 meV per magnetic atom of each other, so in this method the crystal would order only below about 10 K, if at all, unless other pairs of spins couple more strongly.", "The magnetic order is undecided, since the lowest states are too close to rank with confidence. One of them has opposed spins and no net moment, and the values are for another.", "This is the lowest state found from 16 collinear starts. The list's distances and energies, per Mn, are from rougher runs with fewer k-points, on the structure relaxed from parallel spins. The differences below zero are too small for those runs to tell, and the lowest had no final run. The gap depends on the order: in r²SCAN+rVV10 and on the same k-points, another state, with opposed spins and no net moment, has a gap that is 0.09 eV wider. The list leaves out further states, from −0.1 up."]}}